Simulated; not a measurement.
{"formula": "Ce2O2S", "space_group": "P-3m1", "property": "orbital make-up of the electronic states", "method": {"name": "r²SCAN, with Löwdin's projections of the states", "program": "our DFT code", "known_error": "In our tests on 61 crystals, our DFT code and VASP agreed within 0.05 eV on a centre and 1 point on a share nine times in ten, but another choice of orbitals often changes a share by 10 to 60% of itself, and typically moves a centre by 0.1 eV, or by 0.3 for an early metal's d and 0.7 for a metal's p."}, "notes": ["Our DFT code projects the states on free atoms' orbitals, made orthogonal by Löwdin's method, and our own script averages over energy, so counts and shares are approximate.", "A shell's centre is the mean energy of the middle 80% of its filled states, over all its element's atoms, and its marks are the means around their 10% and 90% points. Its count includes its share of the bonds, so a formally empty shell has one too.", "What a shell has below the lowest energy that is counted, as in the 2s bands of N, O and F, is left out, so its count can be short.", "Energies are from the valence-band top, and states are counted down to −12 eV. A shell may have gaps between its marks, so its centre is a mean and needn't be a level. Weight in a distant band can pull a mark far out, and the centre too.", "The shares of the highest filled and the lowest empty state are means over any states that are degenerate with them. Those within 0.3 eV can differ, since a flatter band nearby can outweigh that state.", "The rest of the states lies in shells that aren't named, such as most elements' outer s, or in no orbital, as between the atoms. Most metals' empty p shells aren't projected on, so their neighbours' counts and shares take in part of that weight.", "The d shell of Ce is wide enough to take in part of the neighbours' states, so its weight in the filled states can be too high.", "These states are calculated without spin–orbit coupling, which would split Ce 4f.", "The remaining notes are on the crystal's structure and ground state.", "r²SCAN leaves the 4f electron of trivalent Ce at the Fermi level, which can make an insulator a metal. A partly filled 4f shell has several states in r²SCAN, and a calculation can end in one that is up to 0.1 eV per atom above the lowest.", "Beside the open 4f shell of trivalent Ce, Eu or Yb, the gap in r²SCAN usually opens at the 4f levels, and was 4 to 8 times too narrow in our tests on five oxides.", "r²SCAN can choose the wrong magnetic order, or give one to a crystal that really has none."], "caution": "The crystal's structure or ground state is in some doubt; see the notes after the results.", "structure": {"cell": {"a": 3.989, "c": 6.896}, "sites": [["Ce", "2d", "1/3", "2/3", 0.2811], ["O", "2d", "1/3", "2/3", 0.6284], ["S", "1a", 0, 0, 0]], "relaxed_in": "r²SCAN", "starting_structure": "a calculated one from the Materials Project"}, "values": {"filled_shells": {"Ce 5d": {"electrons_per_atom": 1.3, "centre_eV": -5.0, "lower_mark_eV": -5.8, "upper_mark_eV": -3.6}, "Ce 4f": {"electrons_per_atom": 1.2, "centre_eV": -0.71, "lower_mark_eV": -4.2, "upper_mark_eV": -0.1}, "O 2p": {"electrons_per_atom": 4.7, "centre_eV": -4.89, "lower_mark_eV": -5.7, "upper_mark_eV": -3.7}, "S 3p": {"electrons_per_atom": 4.7, "centre_eV": -3.83, "lower_mark_eV": -5.2, "upper_mark_eV": -3.2}}, "shares_within_0.3_eV_of_the_valence_band_top_percent": {"Ce 4f": 95, "Ce 5d": 2, "O 2p": 1, "the rest": 1}, "shares_within_0.3_eV_of_the_conduction_band_bottom_percent": {"Ce 4f": 74, "Ce 5d": 22, "O 2p": 2, "the rest": 3}, "shares_of_the_highest_filled_state_percent": {"Ce 4f": 91, "O 2p": 7, "S 3p": 2, "the rest": 1}, "shares_of_the_lowest_empty_state_percent": {"Ce 4f": 60, "Ce 5d": 32, "O 2p": 4, "the rest": 4}, "other_spins_edge_below_the_valence_band_top_eV": 2.83, "other_spins_edge_above_the_conduction_band_bottom_eV": 0.45, "top_and_bottom_have_opposite_spins": false}, "ground_state": {"method": "r²SCAN", "program": "our DFT code", "energy_above_hull_meV_per_atom": 0, "magnetic_order": "ferromagnetic", "kind_of_order_is_decided_in_this_method": false}, "notes_on_the_results": {"notes": ["The remaining notes are on the crystal's structure and ground state.", "The magnetic order is undecided, since no other order was obtained on this structure.", "The gap depends on the order: in r²SCAN and on the same k-points, another state, with opposed spins and no net moment, has a gap that is 0.20 eV wider.", "A distortion to a lower symmetry shifts atoms by up to 0.01 Å, which is averaged out in the structure that is given."]}, "run_times": {"this_property": ["Our DFT code, r²SCAN single point with density of states (10 atoms, 200 k-points, 896-point k-mesh for the density of states, spin-polarised): 3.2 min on 16 vCPUs (AMD EPYC)."]}}